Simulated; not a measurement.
{"formula": "C6H4BrNO", "space_group": "P2_1/c", "property": "orbital make-up of the electronic states", "method": {"name": "r²SCAN+rVV10, with Löwdin's projections of the states", "program": "our DFT code", "known_error": "In our tests on 61 crystals, our DFT code and VASP agreed within 0.05 eV on a centre and 1 point on a share nine times in ten, but another choice of orbitals often changes a share by 10 to 60% of itself, and typically moves a centre by 0.1 eV, or by 0.3 for an early metal's d and 0.7 for a metal's p."}, "notes": ["Our DFT code projects the states on free atoms' orbitals, made orthogonal by Löwdin's method, and our own script averages over energy, so counts and shares are approximate.", "A shell's centre is the mean energy of the middle 80% of its filled states, over all its element's atoms, and its marks are the means around their 10% and 90% points. Its count includes its share of the bonds, so a formally empty shell has one too.", "Energies are from the valence-band top, and states are counted down to −12 eV. A shell may have gaps between its marks, so its centre is a mean and needn't be a level. Weight in a distant band can pull a mark far out, and the centre too.", "The shares of the highest filled and the lowest empty state are means over any states that are degenerate with them. Those within 0.3 eV can differ, since a flatter band nearby can outweigh that state.", "The rest of the states lies in shells that aren't named, such as most elements' outer s, or in no orbital, as between the atoms.", "These states are calculated without spin–orbit coupling, which would split Br 4p.", "The remaining notes are on the crystal's structure and ground state.", "In a crystal of molecules, the gap in r²SCAN+rVV10 was typically 35 to 45% narrower than by G₀W₀ in our tests."], "caution": "Some of these results are doubtful; see the notes after them.", "structure": {"cell": {"a": 15.007, "b": 6.179, "c": 6.556, "beta": 97.51}, "sites": [["C", "4e", 0.078, 0.1444, 0.1495], ["C", "4e", 0.1615, 0.2278, 0.65], ["C", "4e", 0.1611, 0.0031, 0.6404], ["C", "4e", 0.2431, 0.6033, 0.1462], ["C", "4e", 0.3132, 0.2417, 0.6679], ["C", "4e", 0.3217, 0.0174, 0.6606], ["H", "4e", 0.0884, 0.5321, 0.6647], ["H", "4e", 0.0978, 0.5825, 0.1302], ["H", "4e", 0.246, 0.7212, 0.641], ["H", "4e", 0.3868, 0.5591, 0.1653], ["O", "4e", 0.0037, 0.2247, 0.1347], ["N", "4e", 0.2373, 0.1535, 0.1635], ["Br", "4e", 0.4191, 0.0821, 0.1878]], "relaxed_in": "r²SCAN+rVV10", "starting_structure": "a measured one from the Crystallography Open Database"}, "values": {"filled_shells": {"C 2p": {"electrons_per_atom": 2.7, "centre_eV": -5.0, "lower_mark_eV": -9.8, "upper_mark_eV": -1.1}, "H 1s": {"electrons_per_atom": 0.7, "centre_eV": -5.79, "lower_mark_eV": -10.1, "upper_mark_eV": -1.8}, "O 2p": {"electrons_per_atom": 4.6, "centre_eV": -3.24, "lower_mark_eV": -6.4, "upper_mark_eV": -0.1}, "N 2p": {"electrons_per_atom": 3.5, "centre_eV": -3.63, "lower_mark_eV": -9.2, "upper_mark_eV": -0.9}, "Br 4p": {"electrons_per_atom": 5.0, "centre_eV": -2.03, "lower_mark_eV": -5.2, "upper_mark_eV": -0.6}}, "shares_within_0.3_eV_of_the_valence_band_top_percent": {"O 2p": 63, "C 2p": 17, "H 1s": 11, "N 2p": 3, "Br 4p": 1, "the rest": 5}, "shares_within_0.3_eV_of_the_conduction_band_bottom_percent": {"C 2p": 66, "O 2p": 19, "N 2p": 11, "Br 4p": 1, "the rest": 3}, "shares_of_the_highest_filled_state_percent": {"O 2p": 62, "C 2p": 17, "H 1s": 11, "N 2p": 4, "Br 4p": 1, "the rest": 5}, "shares_of_the_lowest_empty_state_percent": {"C 2p": 61, "N 2p": 18, "O 2p": 16, "Br 4p": 2, "the rest": 3}}, "ground_state": {"method": "r²SCAN+rVV10", "program": "our DFT code", "energy_above_hull_meV_per_atom": 367, "magnetic_order": "none"}, "notes_on_the_results": {"notes": ["What a shell has below the lowest energy that is counted, as in the 2s bands of N, O and F, is left out, so its count can be short. That limit may run through a band here, so the marks and centres of H 1s may depend on it.", "The remaining notes are on the crystal's structure and ground state.", "Its volume ends 7% smaller than in the measured structure from which it began. The calculation leaves out thermal and zero-point expansion."]}, "run_times": {"this_property": ["Our DFT code, r²SCAN+rVV10 single point with density of states (52 atoms, 48 k-points, 324-point k-mesh for the density of states): 76 s on 16 vCPUs (AMD EPYC)."]}}